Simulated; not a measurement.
{"formula": "Ba5In4Te4S7", "space_group": "Imm2", "property": "the band gap in LAK, TASK, mTASK or HLE17, semilocal stand-ins for a hybrid", "method": {"name": "a meta-GGA made for gaps, starting from the crystal as relaxed in r²SCAN+rVV10", "program": "VASP 6.6.1", "settings": {"functional": "HLE17"}, "run_in": "HLE17", "in_general": "Each meta-GGA is self-consistent on the ground state's structure and magnetic order, without spin–orbit coupling. Against measured gaps, our mean signed errors for s–p semiconductors and for insulators over 4.5 eV were: TASK +0.1 and −0.5 eV, mTASK +0.4 and +0.5, LAK −0.2 and −2.4, HLE17 −0.3 and −1.7, and r²SCAN −0.6 and −2.5. All were low for oxides with empty d shells, and TASK averaged −0.7 in oxides and fluorides. VASP gives the levels, and our own scripts find the band edges. Any check in GPAW calls Libxc through a wrapper of our own for LAK and HLE17, and makes some of its PAW files afresh.", "caveats": ["HLE17's authors scaled its exchange and correlation empirically, partly to match semiconductors' measured band gaps, and this crystal may have been among those used."]}, "values": {"band_gap_in_HLE17_in_eV": 1.67, "excess_of_the_least_direct_gap_over_the_band_gap_in_HLE17_in_eV": 0}, "structure": {"cell": {"a": 4.391, "b": 39.104, "c": 7.361}, "sites": [["Ba", "2a", 0, 0, 0], ["Ba", "4d", 0, 0.1134, 0.1506], ["Ba", "4d", 0, 0.1846, 0.6505], ["In", "4d", 0, 0.302, 0.6298], ["In", "4d", 0, 0.4458, 0.0092], ["Te", "4d", 0, 0.0893, 0.6524], ["Te", "4d", 0, 0.2407, 0.0633], ["S", "2b", 0, 0.5, 0.1831], ["S", "4d", 0, 0.3418, 0.8835], ["S", "4d", 0, 0.3474, 0.3977], ["S", "4d", 0, 0.4476, 0.6744]], "relaxed_in": "r²SCAN+rVV10", "starting_structure": "a measured one from the Crystallography Open Database"}, "notes_on_the_results": {"notes": ["Band gap in HLE17, by VASP, on the structure that r²SCAN+rVV10 gave: 1.67 eV, direct, at Γ.", "Band gap in r²SCAN+rVV10 itself, by our DFT code in the ground state: 1.66 eV, direct, at Γ."]}, "run_times": {"this_calculation": ["VASP, HLE17 ground state and band-edge search (20 atoms, 36 k-points): 55 min on 16 vCPUs (Intel Xeon)."]}}